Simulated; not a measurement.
{"formula": "NiO", "space_group": "Fm-3m", "property": "the elastic constants, and the bulk, shear and Young's moduli", "method": {"name": "small strains, starting from the crystal as relaxed in r²SCAN", "program": "VASP 6.6.1", "run_in": "r²SCAN", "as_run": ["VASP strained the relaxed crystal, in r²SCAN."], "in_general": "The cell is strained slightly along each independent direction, its atoms are relaxed, and the elastic constants are read from the stresses, in the ground state's own method and magnetic order. The moduli are Hill's means for a dense polycrystal at 0 K. They say how a perfect crystal gives at first, and nothing of when it yields or breaks. Our DFT code, VASP or ABINIT gives the forces and stresses, and our own scripts fit the constants to them. Outside our DFT code they also relax the atoms, and they correct VASP's stress for its cutoff."}, "notes": ["VASP strained the relaxed crystal, in r²SCAN."], "values": {"bulk_modulus_in_GPa": 219, "shear_modulus_in_GPa": 102, "Young's_modulus_in_GPa": 264}, "structure": {"cell": {"a": 4.165}, "sites": [["Ni", "4a", 0, 0, 0], ["O", "4b", 0.5, 0.5, 0.5]], "relaxed_in": "r²SCAN", "starting_structure": "a measured one from the Crystallography Open Database"}, "notes_on_the_results": {"notes": ["Elastic constants in GPa (atoms relaxed under strains of about 1%, averaged over magnetic domains): C₁₁ = 405, C₁₂ = 127, C₄₄ = 82.2.", "A polycrystal, by Hill's mean: bulk modulus 219 GPa, shear modulus 102 GPa, Young's modulus 264 GPa, Poisson's ratio 0.30."]}, "run_times": {"this_calculation": ["The learned potential PET-OMat, finite-difference Hessian to precondition DFT's relaxation, 5 runs (4 atoms): 1 to 2 s each on 4 vCPUs (AMD EPYC), summing to 8 s.", "VASP, r²SCAN relaxation in a fixed cell for the elastic constants, 5 runs (4 atoms, 500 k-points, spin-polarised, 1 step): 47 to 95 s each on 16 vCPUs, summing to 6.6 min.", "Together these used 1.8 vCPU-hours."]}}